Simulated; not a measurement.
{"formula": "Ba2LaPd4Sn3", "space_group": "P-4m2", "property": "Bader charges", "method": {"name": "r²SCAN, with Bader's analysis of the density", "program": "our DFT code", "known_error": "In our tests on over 100 crystals, our DFT code's and VASP's mean charges of an element differed by 0.01 e in the median, and by about 0.3 e at most, in perchlorates, where our DFT code's match a calculation with all the electrons."}, "notes": ["Sites are numbered by element in the order of the structure's list, and are given only where an element's atoms differ by 0.05 e or more.", "A Bader charge is not an oxidation state: in a salt it's usually smaller, and in an alloy it also counts how the atoms share the space.", "Our own script averages the atoms' charges, and gives any maximum of the density on a bond between two like atoms of a non-metal or metalloid to those atoms.", "Electrons between the atoms, as in an electride, count as an atom's unless the density has a maximum there.", "The values leave out spin–orbit coupling."], "structure": {"cell": {"a": 4.806, "c": 11.185}, "sites": [["Ba", "2g", 0, 0.5, 0.2709], ["La", "1a", 0, 0, 0], ["Pd", "1c", 0.5, 0.5, 0.5], ["Pd", "1d", 0, 0, 0.5], ["Pd", "2g", 0, 0.5, 0.8553], ["Sn", "1b", 0.5, 0.5, 0], ["Sn", "2g", 0, 0.5, 0.6132]], "relaxed_in": "r²SCAN", "starting_structure": "a calculated one from the Alexandria database"}, "values": {"mean_charges_e": {"Ba": 1.25, "La": 1.36, "Pd": -0.91, "Sn": -0.08}, "charges_of_unlike_sites_e": {"Pd1": -0.73, "Pd2": -0.76, "Pd3": -1.07, "Sn1": -0.49, "Sn2": 0.13}, "mean_basin_volumes_Å3": {"Ba": 27.3, "La": 23.4, "Pd": 25.4, "Sn": 26.3}}, "ground_state": {"method": "r²SCAN", "program": "our DFT code", "energy_above_hull_meV_per_atom": 58, "magnetic_order": "none"}, "run_times": {"this_property": ["Our DFT code, r²SCAN single point with Bader charges (10 atoms, 384 k-points): 53 s on 4 vCPUs (AMD EPYC)."]}}